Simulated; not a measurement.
{"formula": "MoF3", "space_group": "R-3c", "property": "surface energy and band edges", "of": {"face": "(0 0 0 1)", "termination": "half a plane of F, with Mo at 1.22 Å beneath it as cut"}, "method": {"name": "r²SCAN+U (U = 2.7 eV on Mo) on a slab, with HSE06 for the band edges that are marked so", "program": "dft", "known_error": "Magnets with a gap are untested, and on ten faces of other crystals ionisation energies were on average 0.8 eV too low in r²SCAN and 0.4 eV off in HSE06, and up to 1.7 and 1.1 too low. No slab in those tests had a U."}, "notes": ["The slab was started in the crystal's magnetic order, and no other was tried at the face.", "The band edges are the crystal's own, and leave out the face's states in the gap.", "The moments are sizes, for each element's outermost atoms, however deep those lie. Each is within a sphere whose radius is about 0.4 of its atom's shortest bond, so a change in that bond at the face changes the value by that alone.", "The cut leaves half of one plane on each side, and a face that ends in a whole plane can have very different values.", "The cut breaks 12.9 Mo–F (2.06 Å) bonds per nm², for the two new faces together.", "With a U, the d or f electrons at a face may have several states, and no other was sought.", "The slab is bare and stoichiometric. A learned potential (PET-OMat) chose its cut and starting positions, from which r²SCAN+U relaxed it, with its middle held. A reconstruction may have been missed.", "The remaining notes are on the crystal's structure and ground state.", "The gap in r²SCAN+U may be too narrow, but a U on Mo or W can also open a gap in a crystal that is really a metal.", "r²SCAN+U can choose the wrong magnetic order, or give one to a crystal that really has none."], "caution": "Some of these results are doubtful; see the notes after them.", "values": {"surface_energy_J_per_m2": 1.21, "ionisation_energy_eV": 7.88, "electron_affinity_eV": 3.54, "ionisation_energy_hse06_eV": 7.64, "electron_affinity_hse06_eV": 3.61, "gap_at_face_eV": 1.97, "filled_surface_states_above_valence_top_eV": 0.99, "empty_surface_states_below_conduction_bottom_eV": 1.38, "tensile_surface_stress_averaged_over_directions_N_per_m": 1.3, "outer_atoms_move_out_from_slab_middle_A": {"F": {"least": -0.75, "greatest": 0.47}}, "moment_within_spheres_of_topmost_atoms_μB": {"Mo": 1.56}, "their_moment_within_spheres_in_the_crystal_μB": {"Mo": 1.75}}, "structure": {"cell": {"a": 5.187, "c": 14.612}, "sites": [["Mo", "6b", 0, 0, 0], ["F", "18e", 0.3591, 0, 0.25]], "relaxed_in": "r²SCAN+U (U = 2.7 eV on Mo)", "starting_structure": "a measured one from the Crystallography Open Database", "slab": {"atoms": 80, "thickness_A": 24.4, "surface_cell": {"a": 5.19, "b": 8.98, "gamma": 90.0}}}, "ground_state": {"method": "r²SCAN+U", "program": "dft", "energy_above_hull_meV_per_atom": 0, "magnetic_order": "antiferromagnetic"}, "notes_on_the_results": {"notes": ["Relaxing forms new Mo–F bonds of 2.15 Å in place of severed ones.", "It moves F atoms by up to 2.1 Å, so the values are of a face that has rearranged, and may no longer end as it was cut.", "Another cut of this face gives 1.27 J/m²."]}, "run_times": {"this_property": ["The learned potential PET-OMat, first guess at the structure, which DFT may not use (8 atoms): 9 s on 4 vCPUs (AMD EPYC).", "The learned potential PET-OMat, screening and relaxations of candidate slabs, 3 runs (at most 96 atoms): from 51 s (1 face) to 6.5 min (13 faces) on 16 vCPUs (Intel Xeon), summing to 8.9 min.", "r²SCAN+U relaxation in a fixed cell, 8 runs (spin-polarised, cell with vacuum): from 30 s (32 atoms, 12 k-points, 6 steps) to 2.6 min (48 atoms, 8 k-points, 10 steps) on 16 vCPUs (AMD EPYC), summing to 12 min.", "r²SCAN+U single point, 14 runs (spin-polarised): from 8 s (16 atoms, 56 k-points) to 2.1 min (80 atoms, 12 k-points, cell with vacuum) on 16 vCPUs (AMD EPYC), summing to 9.6 min.", "r²SCAN+U single point (8 atoms, 108 k-points, spin-polarised): 14 s on 4 vCPUs (AMD EPYC).", "r²SCAN+U single point with band energies, 4 runs (spin-polarised, cell with vacuum): from 75 s (48 atoms, 12 k-points, bands at 29 k-points) to 6.1 min (80 atoms, 12 k-points, bands at 29 k-points) on 16 vCPUs (AMD EPYC), summing to 13 min.", "r²SCAN+U single point with band energies (8 atoms, 4×4×4 k-mesh, bands at 1 k-point, spin-polarised): 6 s on 4 vCPUs (AMD EPYC).", "HSE06 single point with band energies (8 atoms, 4×4×4 k-mesh, bands at 1 k-point, spin-polarised): 17 s on 16 vCPUs (AMD EPYC).", "PBEsol+U single point (8 atoms, 25 k-points, spin-polarised): 6 s on 4 vCPUs (AMD EPYC).", "HSE06 single point, 5 runs (spin-polarised): from 23 s (8 atoms, 4×4×4 k-mesh) to 33 min (48 atoms, 6 k-points, cell with vacuum) on 16 vCPUs (AMD EPYC), summing to 1.8 h.", "Together these used 40 vCPU-hours.", "These runs were for 4 cuts of its faces together."]}}